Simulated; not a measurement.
{"formula": "PbSnF4", "space_group": "P4/nmm", "property": "electronic permittivity and Born charges", "method": {"name": "HSE06 perturbation theory, with the ions held, on the structure from r²SCAN+rVV10", "program": "dft", "known_error": "In our tests of HSE06 on 19 crystals without moments, the electronic permittivity was typically 2% from the measured one, and at worst 35% too low."}, "notes": ["The indices and the reflectance, at normal incidence, hold well below the gap and above the vibrations, and the polarisability is by Clausius and Mossotti's relation. A single permittivity is a mean over directions, and the single index and the reflectance follow from the mean electronic permittivity. The principal indices are listed lowest first, and the birefringence is their spread.", "Tensors have x along a and y in the plane of a and b, and a Born tensor is that of the atom at its site's listed position, with a row for each direction of the field. An element's sites are numbered in the structure's order.", "The values leave out spin–orbit coupling.", "The remaining notes are on the crystal's structure and ground state.", "Without spin–orbit coupling, the gap in r²SCAN+rVV10 of a halide of Tl or Pb is typically about 10% too narrow.", "With spin–orbit coupling a gap in r²SCAN+rVV10 is usually too narrow, so it needn't be nearer the real one than the gap without."], "caution": "Some of these results are doubtful; see the notes after them.", "values": {"electronic_permittivity": 3.55, "refractive_index": 1.88, "principal_refractive_indices": [1.83, 1.91, 1.91], "birefringence": 0.081, "reflectance_below_the_gap": 0.094, "electronic_polarisability_Å3_per_formula_unit": 10.3, "electronic_permittivity_tensor": [[3.65, 0, 0], [0, 3.65, 0], [0, 0, 3.35]], "born_charges_e": [{"site": "Pb", "mean": 3.35, "tensor": [[3.42, 0, 0], [0, 3.42, 0], [0, 0, 3.2]]}, {"site": "Sn", "mean": 3.26, "tensor": [[3.43, 0, 0], [0, 3.43, 0], [0, 0, 2.92]]}, {"site": "F1", "mean": -1.67, "tensor": [[-1.77, 0, 0], [0, -1.77, 0], [0, 0, -1.47]]}, {"site": "F2", "mean": -1.5, "tensor": [[-1.2, 0, 0], [0, -1.2, 0], [0, 0, -2.08]]}, {"site": "F3", "mean": -1.72, "tensor": [[-0.93, 0, 0], [0, -2.94, 0], [0, 0, -1.28]]}]}, "structure": {"origin_choice": 2, "cell": {"a": 4.263, "c": 10.314}, "sites": [["Pb", "2c", 0.25, 0.25, 0.125], ["Sn", "2c", 0.25, 0.25, 0.6267], ["F", "2a", 0.75, 0.25, 0], ["F", "2c", 0.25, 0.25, 0.829], ["F", "4f", 0.75, 0.25, 0.3078]], "relaxed_in": "r²SCAN+rVV10", "starting_structure": "a calculated one from the Materials Project"}, "ground_state": {"method": "r²SCAN+rVV10", "program": "dft", "energy_above_hull_meV_per_atom": 0, "magnetic_order": "none"}, "notes_on_the_results": {"notes": ["The structure's stability wasn't tested in HSE06. In r²SCAN+rVV10 a vibration at Γ is imaginary, at 29i cm⁻¹."]}, "run_times": {"this_property": ["HSE06 single point (12 atoms, 16 k-points): 7 s on 16 vCPUs (Intel Xeon).", "HSE06 DFPT permittivity and Born charges with their ground state (12 atoms, 16 k-points, further k-points of its own for the field's response): 32 s on 16 vCPUs (AMD EPYC).", "Together these used 10 vCPU-minutes."]}}